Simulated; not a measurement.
{"formula": "PdPt3Ge4", "space_group": "Pm", "property": "plasma frequency and Fermi velocity", "method": {"name": "r²SCAN", "program": "The DFT code and BoltzTraP2 26.3.1", "known_error": "In our tests on 28 metals, its plasma frequencies missed the measured ones by 13% in the median and were mostly too high, most of all in the magnets Fe and FeSn, at 1.7 and 2.6 times the measured."}, "notes": ["BoltzTraP2 interpolated the bands from 1134 irreducible k-points. The sums over the Fermi surface are at 300 K, without spin–orbit coupling. The plasma frequency is Drude's, unscreened. All electrons are taken to have one mean free path λ, which isn't calculated. Correlations that make electrons heavier are left out."], "structure": {"cell": {"a": 5.767, "b": 3.683, "c": 6.165, "beta": 90.08}, "sites": [["Pd", "1a", 0, 0, 0], ["Pt", "1a", 0.4988, 0, 0.1097], ["Pt", "1b", 0.5003, 0.5, 0.4996], ["Pt", "1b", 1.0015, 0.5, 0.6155], ["Ge", "1a", 0.1873, 0, 0.3913], ["Ge", "1a", 0.6888, 0, 0.7205], ["Ge", "1b", 0.3148, 0.5, 0.8911], ["Ge", "1b", 0.8092, 0.5, 0.2208]], "relaxed_in": "r²SCAN", "starting_structure": "a calculated one from the Open Quantum Materials Database"}, "values": {"plasma_frequency_eV": 4.47, "rms_fermi_velocity_1e5_m_per_s": 7.04, "resistivity_times_mean_free_path_1e-16_ohm_m2": 18.3, "lowest_plasma_frequency_eV": 4.01, "highest_plasma_frequency_eV": 4.85, "resistivity_times_mean_free_path_along_best_axis_1e-16_ohm_m2": 16.3, "resistivity_times_mean_free_path_along_worst_axis_1e-16_ohm_m2": 22.6}, "ground_state": {"method": "r²SCAN", "program": "dft", "energy_above_hull_meV_per_atom": 0, "magnetic_order": "none"}, "notes_on_the_results": {"notes": ["The plasma frequency is 4.85 eV along b, 4.50 along a and 4.01 along c, with a root mean square of 4.47. On their own k-mesh, these sums have 0.25 states per eV and atom at the Fermi level.", "The resistivity times λ is 16.3 × 10⁻¹⁶ Ω m² along b, 17.2 at 2° from a and 22.6 at 2° from the normal to the ab plane, with a harmonic mean of 18.3."]}, "run_times": {"this_property": ["r²SCAN single point with band energies, 5 runs (8 atoms, 350 k-points): from 14 s (bands at 155 k-points) to 32 s (bands at 1,134 k-points) on 16 vCPUs (AMD EPYC), summing to 2.0 min.", "BoltzTraP2, band interpolation and Boltzmann transport, 3 runs (8 atoms, 4 bands): from 8 s (155 irreducible k-points) to 13 s (1,134 irreducible k-points) on 4 vCPUs (AMD EPYC), summing to 32 s.", "Together these used 34 vCPU-minutes."]}}